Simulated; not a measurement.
{"formula": "YPtSn", "space_group": "Pnma", "property": "Bader charges", "method": {"name": "r²SCAN, with Bader's analysis of the density", "program": "our DFT code", "known_error": "In our tests on over 100 crystals, our DFT code's and VASP's mean charges of an element differed by 0.01 e in the median, and by about 0.3 e at most, in perchlorates, where our DFT code's match a calculation with all the electrons."}, "notes": ["A Bader charge is not an oxidation state: in a salt it's usually smaller, and in an alloy it also counts how the atoms share the space.", "Our own script averages the atoms' charges, and gives any maximum of the density on a bond between two like atoms of a non-metal or metalloid to those atoms.", "Electrons between the atoms, as in an electride, count as an atom's unless the density has a maximum there.", "The values leave out spin–orbit coupling.", "The remaining notes are on the crystal's structure and ground state.", "A real form can lie above another if it is made at high pressure or temperature. DFT can also misrank two forms, as r²SCAN puts rutile above anatase, and hcp Co above bcc."], "structure": {"cell": {"a": 7.219, "b": 4.542, "c": 7.994}, "sites": [["Y", "4c", 0.0106, 0.25, 0.1966], ["Pt", "4c", 0.2854, 0.25, 0.91], ["Sn", "4c", 0.1787, 0.25, 0.585]], "relaxed_in": "r²SCAN", "starting_structure": "a calculated one from the Materials Project"}, "values": {"mean_charges_e": {"Y": 1.76, "Pt": -1.8, "Sn": 0.04}, "mean_basin_volumes_Å3": {"Y": 15.6, "Pt": 27.9, "Sn": 22.0}}, "ground_state": {"method": "r²SCAN", "program": "our DFT code", "energy_above_hull_meV_per_atom": 12, "magnetic_order": "none"}, "notes_on_the_results": {"notes": ["The remaining notes are on the crystal's structure and ground state.", "The crystal lies 12 meV per atom above another structure of this formula, one built by analogy with a form of TbPtSn, in space group P-62m."]}, "run_times": {"this_property": ["Our DFT code, r²SCAN single point with Bader charges (12 atoms, 320 k-points): 47 s on 4 vCPUs (AMD EPYC)."]}}